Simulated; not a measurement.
{"formula": "Ag2CrO4", "space_group": "Pnma", "property": "relaxed structure and ground state", "method": {"name": "PBEsol", "program": "VASP 6.6.1", "in_general": "The crystal is relaxed with density functional theory in VASP, a plane-wave PAW code, using PBEsol, a GGA functional, with spin. DFT starts from a learned potential's guess (PET-MAD or PET-OMat) where that lies near the starting structure, and from the starting structure too where the guess goes far. A few collinear magnetic orders are tried wherever a moment survives, and the relaxation keeps the starting symmetry unless such an order lowers it. All this is at 0 K, for perfectly ordered crystals, without zero-point energy, spin–orbit coupling, a Hubbard U or long-range dispersion forces. VASP gives the energies, forces and stresses, and our own optimiser moves the atoms and the cell, with the stress corrected for the finite cutoff."}, "values": {"volume_Å3_per_atom": 13.36, "density_g_per_cm3": 5.89, "formation_energy_eV_per_atom": -1.071, "band_gap_eV": 1.13, "least_direct_gap_eV": 1.24, "magnetic_order": "none"}, "structure": {"cell": {"a": 9.912, "b": 6.874, "c": 5.489}, "sites": [["Ag", "4a", 0, 0, 0], ["Ag", "4c", 0.1365, 0.25, 0.5172], ["Cr", "4c", 0.3174, 0.25, 0.031], ["O", "4c", 0.1511, 0.25, 0.0934], ["O", "4c", 0.3472, 0.25, 0.7348], ["O", "8d", 0.1131, 0.5533, 0.6552]], "relaxed_in": "PBEsol", "starting_structure": "a measured one from the Crystallography Open Database", "before_relaxation": {"space_group": "Pnma", "cell": {"a": 10.063, "b": 7.029, "c": 5.54}, "sites": [["Ag", "4a", 0, 0, 0], ["Ag", "4c", 0.134, 0.25, 0.4967], ["Cr", "4c", 0.3161, 0.25, 0.0161], ["O", "4c", 0.1506, 0.25, 0.0677], ["O", "4c", 0.3502, 0.25, 0.7211], ["O", "8d", 0.1155, 0.5647, 0.6417]]}}, "measured": ["Measured at an unlisted temperature: a = 10.063 Å, b = 7.029 Å and c = 5.540 Å (Hackert and Jacobson, Journal of Solid State Chemistry, 1971; COD 1509782). The relaxed volume is 4.6% smaller. In the measured cell, the relaxed fractional coordinates put every atom within 0.15 Å of its measured place."], "notes_on_the_results": {"notes": ["Relaxed Ag₂CrO₄: space group Pnma, 28 atoms in the primitive cell, 13.36 Å³ per atom, 5.89 g/cm³", "Neighbours: Ag1 has 6 O (2 at 2.23, 2 at 2.34 and 2 at 2.63 Å) [AgO₆ octahedron, uneven bonds]. Ag2 has 6 O (4 at 2.23 to 2.41 and 2 at 2.97 Å) [2 more O at 3.17 Å]. Cr has 4 O (1 at 1.65, 2 at 1.66 and 1 at 1.68 Å) [CrO₄ tetrahedron]. O1 has 1 Cr at 1.68 Å and 3 Ag (1 at 2.33 and 2 at 2.34 Å). O2 has 1 Cr at 1.65 Å and 3 Ag (1 at 2.41 and 2 at 2.63 Å). O3 has 1 Cr at 1.66 Å and 3 Ag (2 at 2.23 and 1 at 2.97 Å). The shortest Ag–Cr distance is 3.17 Å and Ag–Ag 3.44 Å.", "DFT ends in this structure both from the starting structure and from a learned potential's guess.", "Formation energy: −1.071 eV per atom, from fcc Ag (space group Fm-3m), bcc Cr (space group Im-3m) and O₂ molecules.", "Magnetism: no moments. No lower state came from starting with parallel or opposed spins.", "Band gap (PBEsol): 1.13 eV, indirect, from Γ to the zone-boundary point k = (0, 0.5, 0.5). The least direct gap is 1.24 eV, at a point near k = (0, 0, 0.28). Here k is in the reciprocal axes of the conventional cell."]}, "run_times": {"this_calculation": ["The learned potential PET-OMat, first guess at the structure, which DFT may not use (28 atoms): 11 s on 4 vCPUs (AMD EPYC).", "VASP, PBEsol single point, 5 runs (28 atoms): from 1.7 min (18 k-points, light settings) to 5.2 min (72 k-points) on 32 vCPUs, summing to 16 min.", "The learned potential PET-OMat, finite-difference Hessian to precondition DFT's relaxation, 2 runs (28 atoms): 9 to 10 s each on 4 vCPUs (Intel Xeon).", "VASP, PBEsol relaxation, 2 runs (28 atoms, 5 steps): 6.2 min (12 k-points) and 7.2 min (18 k-points) on 32 vCPUs.", "VASP, PBEsol single point with band energies (28 atoms, 36 k-points, bands at 71 k-points): 12 min on 32 vCPUs (AMD EPYC).", "Together these used 23 vCPU-hours."]}}